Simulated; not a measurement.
{"formula": "BaNbO3", "space_group": "P6_3/mmc", "property": "surface energy and band edges", "of": {"face": "(1 0 -1 1)", "terminations": ["BaO3, with BaO at 0.41 Å beneath it as cut", "BaO, with Nb at 0.89 Å beneath it as cut"]}, "method": {"name": "r²SCAN on a slab, with HSE06 for the band edges that are marked so", "program": "dft", "known_error": "In our tests on ten faces, ionisation energies were on average 0.4 eV off in HSE06 and 0.8 in r²SCAN, and up to 1.1 and 1.7 too low (MgO), and seven faces' affinities 0.3 and 0.4 eV off on average, and up to 0.9 and 1.2; the surface energy is untested."}, "notes": ["The cut breaks 28.0 Ba–O (2.92 to 2.99 Å) and 4.7 Nb–O (2.06 Å) bonds per nm², for the two new faces together.", "The slab's two sides differ, so its energy and stress are their means, and any pair of numbers is in the order of the terminations.", "The slab is bare and stoichiometric. A learned potential (PET-OMat) chose its cut and starting positions, from which r²SCAN relaxed it, with its middle held. A reconstruction may have been missed."], "caution": "Some of these results are doubtful; see the notes after them.", "structure": {"cell": {"a": 5.976, "c": 9.415}, "sites": [["Ba", "2a", 0, 0, 0], ["Ba", "2c", "1/3", "2/3", 0.25], ["Nb", "4f", "1/3", "2/3", 0.6188], ["O", "6g", 0.5, 0, 0], ["O", "6h", 0.8264, 0.6528, 0.25]], "relaxed_in": "r²SCAN", "starting_structure": "a calculated one from the Open Quantum Materials Database", "slab": {"atoms": 100, "thickness_A": 22.7, "surface_cell": {"a": 5.98, "b": 11.15, "gamma": 74.5}}}, "values": {"mean_surface_energy_J_per_m2": 1.0, "ionisation_energy_eV": [2.44, 2.25], "electron_affinity_eV": [2.34, 2.15], "ionisation_energy_hse06_eV": [2.87, 2.8], "electron_affinity_hse06_eV": [2.01, 1.94], "mean_tensile_surface_stress_averaged_over_directions_N_per_m": 0.5, "outer_atoms_move_out_from_slab_middle_A": [{"O": -0.12, "Ba": -0.34}, {"O": 0.02, "Ba": -0.03}]}, "ground_state": {"method": "r²SCAN", "program": "dft", "energy_above_hull_meV_per_atom": 79, "magnetic_order": "none"}, "notes_on_the_results": {"notes": ["Those differ slightly, which adds to the error of any difference between the runs, and can by itself fail a check.", "Relaxing moves O atoms by up to 2.3 Å, so the values are of a face that has rearranged, and may no longer end as it was cut.", "The remaining notes are on the crystal's structure and ground state.", "The crystal lies 79 meV per atom above another structure of this formula, one from the Materials Project in space group Pm-3m.", "In r²SCAN, a gap as narrow as this crystal's is often half the real one, or less."]}, "run_times": {"this_property": ["The learned potential PET-OMat, first guess at the structure, which DFT may not use (20 atoms): 8 s on 4 vCPUs (Intel Xeon).", "The learned potential PET-OMat, screening and relaxations of candidate slabs, 4 runs: from 84 s (at most 128 atoms, 1 face) to 9.9 min (at most 128 atoms, 13 faces) on 16 vCPUs (AMD EPYC), summing to 20 min.", "r²SCAN single point, 18 runs: from 13 s (60 atoms, 6 k-points, cell with vacuum) to 18 min (120 atoms, 60 k-points, cell with vacuum) on 16 vCPUs, summing to 70 min.", "r²SCAN single point, 4 runs: from 23 s (20 atoms, 100 k-points) to 65 s (20 atoms, 120 k-points) on 4 vCPUs (Intel Xeon), summing to 2.8 min.", "r²SCAN relaxation in a fixed cell, 7 runs (cell with vacuum): from 47 s (40 atoms, 12 k-points, 7 steps) to 21 min (120 atoms, 28 k-points, 10 steps) on 16 vCPUs, summing to 37 min.", "r²SCAN single point with band energies, 2 runs (15 k-points, cell with vacuum): 2.1 min (60 atoms, bands at 18 k-points) and 6.2 min (100 atoms, bands at 22 k-points) on 16 vCPUs (Intel Xeon).", "r²SCAN single point with band energies (20 atoms, 75 k-points, bands at 1 k-point): 13 s on 4 vCPUs (Intel Xeon).", "HSE06 single point, 3 runs: from 21 s (20 atoms, 75 k-points) to 6.1 min (60 atoms, 6 k-points, cell with vacuum) on 16 vCPUs (Intel Xeon), summing to 7.8 min.", "HSE06 single point (20 atoms, 75 k-points): 47 s on 16 vCPUs (AMD EPYC).", "HSE06 single point with band energies (20 atoms, 75 k-points, bands at 3 k-points): 84 s on 16 vCPUs (AMD EPYC).", "Together these used 39 vCPU-hours.", "These runs were for 5 cuts of its faces together."]}}